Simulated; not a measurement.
{"material": "amorphous SiO₂/largely crystalline HfO₂ with an oxide layer of 75% B and 25% Nb", "family": "dipole layers between amorphous silica and largely crystalline hafnia", "design": {"dopant": "Nb", "codopant": "B", "share": 75}, "added_cations_1e14_per_cm2": {"B": 5.44, "Nb": 1.81}, "method": "Learned potentials made this structure. NEP89 quenched the two films, and PET-MAD relaxed them, and then, with every mass set to 25 u, melted the middle of the stack at 5000 K, held it at 3200 K for 4.5 ps, cooled it to 1400 K in 9 ps and then to 100 K, and relaxed it. r²SCAN at 500 eV (PAW, Γ point, dipole correction) then relaxed it for up to 12 steps, towards 0.12 eV/Å. Atoms tagged 0 stayed where the potentials put them, and those tagged 2 moved as one body. The undoped stacks' and crystalline oxides' values were calculated beforehand in the DFT code, with the same PAW files. A threshold shift is the vacuum step of a blank, which is the same stack with a layer of HfO₂, less this stack's.", "check_against_measurements": "This method missed its check: for six elements, differences between mean shifts were 0.32 V off, where 0.25 was allowed and predicting no change gives 0.44. That supports a large change's direction, and not its size. The other quantities are unchecked. No measured shift was compared for B. No measured shift was compared for Nb.", "limits": "There is no silicon channel, gate metal or fixed charge, and the layer was put at the interface by hand. The potentials have no explicit long-range electrostatics. PET-MAD's energies favour large dipoles more than r²SCAN's do, so it probably exaggerates differences between layers. The slab's free faces can set its gap. The melt's height is fixed by an assumed volume for each oxide, which the added thickness mostly repeats.", "note": "This is one small glass. Its step scatters from glass to glass by 0.6 to 1.2 V, depending on the layer, so only the mean of many is a prediction. A state's shares are as the DFT code divides it among the atoms, and another division would give other shares.", "zero_of_the_shifts": "The blank only adds HfO₂ to HfO₂, which should shift nothing, yet its vacuum step lies 0.26 ± 0.05 V from that of the stack with no layer, for an unknown cause. So the zero of these shifts is unsure by about that much, and those from the blank were mostly more negative than the measured ones. This layer's mean shift is negative from the blank and positive from the stack with no layer, so the calculation doesn't show which way it moves a threshold.", "threshold_shift_of_all_cells_V": {"mean": -0.099, "standard_error": 0.079, "cells": 126, "mean_from_the_stack_with_no_layer": 0.168}, "r2SCAN": {"vacuum_step_hafnia_less_silica_eV": -1.911, "slab_gap_eV": 3.606, "highest_filled_state_shares": {"O": 0.94, "Si": 0.01, "Hf": 0.03, "B": 0.02, "Nb": 0.0}, "lowest_empty_state_shares": {"O": 0.32, "Si": 0.0, "Hf": 0.03, "B": 0.03, "Nb": 0.62}, "threshold_shift_V": 0.361, "largest_force_left_eV_per_angstrom": 0.06, "dopants": {"B": {"effective_coordination_number": 2.95, "oxygen_bond_angstrom": 1.368, "share_of_its_oxygens_on_Si": 0.06, "share_of_its_oxygens_on_Hf": 0.72}, "Nb": {"effective_coordination_number": 4.18, "oxygen_bond_angstrom": 1.889, "share_of_its_oxygens_on_Si": 0.11, "share_of_its_oxygens_on_Hf": 0.33}}, "Si_O_Si_bridges": 47, "oxygens_on_one_Si": 2, "O_O_bonds": 0}, "structure_from_the_learned_potentials": {"cell_angstrom": [10.5, 10.5, 29.0], "elements": "O O Si O O O O O O O Si O O O Si Si O O Si Si O O Si Si O O Si O Si Si O Si Si Si Si Si O Si Si O Si O Si O O O O O Si O O O O O O Si O O O O O O O Si O O Si O O O O O Hf O O Hf O O O O O Hf Hf Hf O Hf O O O O Hf O O O Hf O O Hf Hf O O O O O O O Hf O O O Hf Hf Hf O O O O O O O O Hf O O O Hf Hf Hf O Hf O Hf O O Hf O O O O Hf Hf Hf O O B O B O B O Nb Nb O B O O O O B O O B O O O O", "tags": "0101110100101101000010010111110001110000000001010000111101111101111110002112122122111122222122111122112112122111211221212211211212222112112212211111111111111111111111", "positions_angstrom": [[8.918, 8.432, 8.353], [2.03, 8.716, 12.289], [9.775, 1.052, 7.12], [8.191, 10.338, 10.084], [8.744, 7.76, 10.819], [5.816, 0.408, 11.008], [4.837, 8.443, 7.951], [9.606, 6.38, 12.935], [6.283, 1.078, 8.567], [0.777, 1.049, 6.532], [6.027, 7.753, 13.12], [5.702, 6.305, 5.523], [0.809, 10.195, 10.55], [4.823, 6.553, 9.935], [7.134, 6.383, 6.395], [0.852, 9.825, 12.133], [3.78, 4.45, 5.268], [2.109, 9.531, 5.407], [1.842, 8.138, 6.249], [5.511, 2.351, 7.922], [7.601, 8.162, 13.18], [2.535, 3.349, 7.222], [4.111, 5.93, 5.919], [7.912, 3.905, 10.365], [6.579, 3.515, 7.699], [10.018, 9.06, 12.663], [0.557, 1.15, 9.867], [3.951, 4.839, 11.683], [9.002, 7.818, 12.425], [8.087, 8.755, 9.724], [4.159, 5.885, 7.543], [8.142, 3.76, 7.421], [2.794, 3.078, 8.791], [0.788, 2.261, 12.472], [2.438, 4.375, 11.372], [10.158, 4.943, 12.386], [8.94, 2.442, 6.82], [2.239, 0.499, 6.106], [9.228, 8.556, 6.763], [8.087, 7.658, 5.993], [5.133, 6.892, 8.386], [8.111, 5.044, 6.396], [3.501, 2.99, 5.957], [4.367, 2.756, 8.99], [4.866, 2.257, 6.447], [0.009, 2.127, 11.043], [2.849, 6.98, 5.6], [6.465, 4.622, 10.522], [3.508, 9.333, 8.281], [3.264, 0.193, 7.387], [6.653, 6.576, 7.937], [2.259, 8.384, 7.818], [6.45, 8.602, 9.89], [1.126, 5.268, 11.768], [2.229, 2.962, 12.157], [5.251, 9.413, 10.718], [0.204, 7.961, 6.305], [2.342, 4.278, 9.748], [7.596, 2.335, 10.568], [5.951, 6.299, 12.407], [5.105, 8.728, 12.176], [1.122, 0.731, 12.933], [8.663, 4.085, 8.932], [7.004, 0.949, 10.052], [3.843, 9.584, 9.871], [8.954, 4.482, 11.429], [5.294, 5.556, 11.135], [1.912, 1.777, 9.246], [10.131, 9.824, 15.414], [9.102, 10.183, 6.51], [2.8, 1.732, 5.175], [9.939, 0.973, 8.74], [10.332, 8.004, 23.399], [5.076, 10.44, 20.152], [8.447, 2.588, 19.917], [6.831, 2.757, 23.401], [1.502, 5.08, 20.208], [1.584, 4.05, 23.773], [3.331, 1.281, 22.011], [4.939, 7.802, 20.095], [10.33, 9.256, 21.815], [3.331, 2.755, 23.399], [5.117, 1.102, 18.323], [8.547, 1.127, 18.409], [5.371, 5.433, 20.059], [8.471, 6.342, 18.24], [8.582, 1.611, 23.825], [3.331, 6.532, 22.013], [6.832, 6.531, 22.013], [8.58, 9.3, 23.773], [8.582, 5.419, 22.3], [8.749, 7.989, 19.421], [10.332, 6.534, 22.009], [1.58, 1.609, 23.823], [1.259, 1.573, 17.722], [5.069, 2.751, 19.759], [10.075, 4.93, 15.364], [10.171, 3.875, 19.651], [3.332, 8.005, 23.4], [5.081, 1.609, 23.825], [1.689, 10.301, 20.162], [2.128, 10.314, 16.766], [10.331, 1.283, 22.012], [3.074, 4.846, 18.241], [4.413, 0.725, 16.413], [5.082, 6.859, 23.825], [6.803, 3.755, 19.735], [6.83, 9.255, 21.816], [10.33, 4.006, 21.819], [6.858, 10.351, 18.256], [0.005, 9.141, 19.61], [9.697, 2.974, 15.504], [6.833, 8.004, 23.4], [1.038, 2.352, 15.989], [2.649, 7.201, 16.768], [5.077, 4.05, 23.774], [8.578, 4.051, 23.775], [10.355, 0.169, 18.321], [6.832, 1.282, 22.013], [7.21, 4.665, 17.898], [8.584, 6.859, 23.825], [5.081, 0.169, 22.3], [2.894, 6.829, 13.51], [8.591, 10.351, 20.162], [3.331, 4.005, 21.815], [3.085, 3.53, 19.659], [6.915, 9.024, 19.72], [1.58, 0.17, 22.298], [8.712, 0.942, 16.386], [5.081, 5.42, 22.301], [5.08, 9.299, 23.773], [8.58, 0.17, 22.3], [6.831, 4.004, 21.817], [9.84, 2.765, 17.841], [3.325, 9.114, 19.799], [1.579, 9.3, 23.771], [3.197, 1.865, 18.386], [0.391, 8.098, 17.784], [3.331, 9.254, 21.816], [10.331, 2.755, 23.401], [1.681, 6.266, 18.401], [1.58, 5.42, 22.301], [1.58, 6.859, 23.825], [8.474, 5.194, 20.131], [7.209, 3.549, 17.047], [4.012, 9.618, 17.976], [2.411, 8.109, 13.431], [2.36, 8.789, 14.637], [9.784, 6.2, 15.621], [5.383, 7.741, 14.611], [0.962, 8.69, 16.025], [3.807, 6.777, 15.218], [4.292, 5.159, 15.408], [3.516, 10.356, 16.888], [8.702, 6.649, 16.334], [1.836, 7.759, 19.75], [10.439, 3.495, 13.272], [0.232, 7.164, 15.259], [5.561, 6.697, 19.577], [9.431, 1.35, 14.261], [7.734, 3.487, 15.862], [9.365, 0.479, 15.283], [10.333, 5.426, 18.276], [1.241, 2.617, 19.591], [6.545, 7.109, 18.702], [6.76, 2.421, 17.831]]}, "structure_after_r2SCAN": {"cell_angstrom": [10.5, 10.5, 29.0], "elements": "O O Si O O O O O O O Si O O O Si Si O O Si Si O O Si Si O O Si O Si Si O Si Si Si Si Si O Si Si O Si O Si O O O O O Si O O O O O O Si O O O O O O O Si O O Si O O O O O Hf O O Hf O O O O O Hf Hf Hf O Hf O O O O Hf O O O Hf O O Hf Hf O O O O O O O Hf O O O Hf Hf Hf O O O O O O O O Hf O O O Hf Hf Hf O Hf O Hf O O Hf O O O O Hf Hf Hf O O B O B O B O Nb Nb O B O O O O B O O B O O O O", "tags": "0101110100101101000010010111110001110000000001010000111101111101111110002112122122111122222122111122112112122111211221212211211212222112112212211111111111111111111111", "positions_angstrom": [[8.918, 8.432, 8.353], [2.028, 8.923, 12.391], [9.775, 1.052, 7.12], [8.192, 10.391, 10.078], [8.809, 7.869, 10.837], [5.813, 0.439, 11.013], [4.837, 8.443, 7.951], [9.661, 6.528, 12.95], [6.283, 1.078, 8.567], [0.777, 1.049, 6.532], [6.045, 7.794, 13.11], [5.702, 6.305, 5.523], [0.769, 10.298, 10.612], [4.828, 6.593, 9.939], [7.134, 6.383, 6.395], [0.818, 9.983, 12.2], [3.78, 4.45, 5.268], [2.109, 9.531, 5.407], [1.842, 8.138, 6.249], [5.511, 2.351, 7.922], [7.604, 8.242, 13.172], [2.535, 3.349, 7.222], [4.111, 5.93, 5.919], [7.914, 3.953, 10.371], [6.579, 3.515, 7.699], [9.993, 9.215, 12.743], [0.52, 1.23, 9.891], [3.939, 4.928, 11.69], [9.024, 7.95, 12.442], [8.104, 8.807, 9.723], [4.159, 5.885, 7.543], [8.142, 3.76, 7.421], [2.794, 3.078, 8.791], [0.744, 2.424, 12.482], [2.434, 4.475, 11.331], [10.172, 5.113, 12.327], [8.94, 2.442, 6.82], [2.239, 0.499, 6.106], [9.228, 8.556, 6.763], [8.087, 7.658, 5.993], [5.133, 6.892, 8.386], [8.111, 5.044, 6.396], [3.501, 2.99, 5.957], [4.367, 2.756, 8.99], [4.866, 2.257, 6.447], [-0.027, 2.25, 11.046], [2.849, 6.98, 5.6], [6.458, 4.655, 10.515], [3.508, 9.333, 8.281], [3.264, 0.193, 7.387], [6.653, 6.576, 7.937], [2.259, 8.384, 7.818], [6.471, 8.63, 9.907], [1.127, 5.404, 11.666], [2.194, 3.087, 12.146], [5.258, 9.441, 10.719], [0.204, 7.961, 6.305], [2.37, 4.315, 9.716], [7.589, 2.38, 10.59], [5.983, 6.342, 12.401], [5.102, 8.754, 12.179], [1.066, 0.903, 12.972], [8.663, 4.085, 8.932], [6.997, 0.991, 10.062], [3.848, 9.589, 9.869], [8.943, 4.616, 11.412], [5.304, 5.602, 11.137], [1.892, 1.81, 9.268], [10.379, 10.243, 15.603], [9.102, 10.183, 6.51], [2.8, 1.732, 5.175], [9.939, 0.973, 8.74], [10.576, 8.467, 23.594], [5.312, 10.912, 20.341], [8.691, 3.053, 20.122], [7.076, 3.219, 23.596], [1.74, 5.541, 20.404], [1.829, 4.512, 23.968], [3.576, 1.744, 22.207], [5.171, 8.262, 20.292], [10.574, 9.718, 22.01], [3.576, 3.218, 23.594], [5.352, 1.565, 18.487], [8.798, 1.587, 18.601], [5.632, 5.899, 20.268], [8.721, 6.8, 18.426], [8.826, 2.073, 24.021], [3.576, 6.994, 22.209], [7.077, 6.994, 22.208], [8.825, 9.762, 23.968], [8.826, 5.881, 22.496], [8.998, 8.471, 19.591], [10.577, 6.996, 22.205], [1.825, 2.071, 24.019], [1.503, 2.026, 17.876], [5.306, 3.213, 19.953], [10.309, 5.318, 15.47], [10.414, 4.324, 19.835], [3.576, 8.468, 23.596], [5.326, 2.072, 24.02], [1.942, 10.768, 20.355], [2.371, 10.732, 16.902], [10.576, 1.745, 22.208], [3.344, 5.338, 18.458], [4.661, 1.157, 16.592], [5.327, 7.322, 24.02], [7.044, 4.212, 19.932], [7.075, 9.717, 22.012], [10.575, 4.469, 22.014], [7.102, 10.82, 18.452], [0.26, 9.594, 19.785], [9.891, 3.37, 15.607], [7.078, 8.466, 23.595], [1.215, 2.761, 16.135], [2.795, 7.586, 16.894], [5.322, 4.512, 23.969], [8.823, 4.514, 23.97], [10.612, 0.634, 18.529], [7.076, 1.744, 22.209], [7.453, 5.125, 18.092], [8.828, 7.321, 24.021], [5.326, 0.631, 22.496], [2.86, 7.039, 13.618], [8.826, 10.817, 20.357], [3.576, 4.468, 22.011], [3.332, 3.996, 19.844], [7.16, 9.498, 19.91], [1.825, 0.632, 22.493], [8.975, 1.379, 16.584], [5.326, 5.882, 22.496], [5.325, 9.762, 23.969], [8.825, 0.633, 22.496], [7.076, 4.467, 22.013], [10.08, 3.214, 18.038], [3.574, 9.586, 20.003], [1.824, 9.762, 23.967], [3.441, 2.364, 18.527], [0.613, 8.548, 17.954], [3.576, 9.716, 22.011], [10.576, 3.218, 23.596], [1.915, 6.719, 18.597], [1.825, 5.882, 22.496], [1.825, 7.321, 24.021], [8.722, 5.664, 20.318], [7.462, 4.007, 17.247], [4.239, 10.078, 18.169], [2.46, 8.35, 13.528], [2.53, 9.078, 14.713], [9.986, 6.579, 15.754], [5.441, 7.766, 14.618], [1.203, 9.07, 16.168], [3.818, 6.966, 15.294], [4.145, 5.322, 15.55], [3.752, 10.792, 17.058], [8.92, 7.005, 16.507], [2.085, 8.232, 19.921], [10.462, 3.723, 13.277], [0.384, 7.59, 15.392], [5.814, 7.164, 19.787], [9.564, 1.705, 14.413], [7.96, 3.93, 16.05], [9.582, 0.871, 15.468], [10.579, 5.875, 18.462], [1.493, 3.08, 19.757], [6.802, 7.573, 18.918], [7.006, 2.886, 18.029]]}, "run_times": ["melt and quench of 2 cells with the learned potential PET-MAD, 64 runs (166 atoms): 2,622 to 7,358 s each on 4 vCPUs (AMD EPYC, Intel Xeon).", "r²SCAN relaxation, 128 runs (166 atoms): 108 to 1,376 s each on 16 vCPUs (AMD EPYC, Intel Xeon).", "HSE06 single point, 4 runs (166 atoms): 600 to 848 s each on 16 vCPUs (AMD EPYC, Intel Xeon)."]}